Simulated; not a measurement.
{"formula": "Sr4HgSn2", "space_group": "R-3m", "property": "effective masses", "method": {"name": "r²SCAN without spin–orbit coupling or phonons, as the bare bands' conductivity masses, averaged over each edge's carriers at 300 K", "program": "The DFT code and BoltzTraP2 26.3.1", "known_error": "In our tests against HSE06 with spin–orbit coupling, r²SCAN's mean masses were 8% off for the electrons of 12 semiconductors and 13% off for the holes of nine, which were mostly too light."}, "notes": ["A carrier's mass is the harmonic mean over directions.", "The distance to the next band is the least at one k-point, among the states within 0.1 eV of the edge.", "Spin–orbit coupling on its heavy atoms can change the masses markedly.", "Coordinates of k are in the reciprocal axes of the conventional cell."], "caution": "The crystal's structure or ground state is in some doubt; see the notes after the results.", "structure": {"cell": {"a": 5.681, "c": 27.804}, "sites": [["Sr", "6c", 0, 0, 0.1242], ["Sr", "6c", 0, 0, 0.3744], ["Hg", "3a", 0, 0, 0], ["Sn", "6c", 0, 0, 0.2486]], "relaxed_in": "r²SCAN", "starting_structure": "a calculated one from the Alexandria database"}, "values": {"electron_mass_mₑ": 0.49, "electron_masses_by_direction_mₑ": {"in the ab plane": 0.57, "along c": 0.39}, "electron_density_of_states_mass_mₑ": 1.6, "effective_density_of_conduction_states_at_300_K_per_cm3": 4.9e+19, "conduction_bottom_at": "zone-boundary point k = (0.5, 0, 0.5)", "distance_to_the_next_conduction_band_eV": 0.74, "hole_mass_mₑ": 0.29, "hole_masses_by_direction_mₑ": {"in the ab plane": 0.5, "along c": 0.16}, "hole_density_of_states_mass_mₑ": 0.33, "effective_density_of_valence_states_at_300_K_per_cm3": 4.8e+18, "valence_top_at": "zone-boundary point k = (0, 0, 1.5)", "distance_to_the_next_valence_band_eV": 0.71}, "ground_state": {"method": "r²SCAN", "program": "dft", "energy_above_hull_meV_per_atom": 6, "magnetic_order": "none"}, "notes_on_the_results": {"notes": ["The remaining notes are on the crystal's structure and ground state.", "In r²SCAN, a gap as narrow as this crystal's is often half the real one, or less."]}, "run_times": {"this_property": ["r²SCAN single point with band energies (7 atoms, 108 k-points, bands at 32 k-points): 19 s on 4 vCPUs (Intel Xeon).", "r²SCAN single point with band energies, 5 runs (7 atoms, 108 k-points): from 7 s (bands at 204 k-points) to 9 s (bands at 320 k-points) on 16 vCPUs (AMD EPYC), summing to 40 s.", "BoltzTraP2, band interpolation and Boltzmann transport (7 atoms, 2 bands, 698 irreducible k-points): 17 s on 4 vCPUs (AMD EPYC).", "Together these used 13 vCPU-minutes."]}}